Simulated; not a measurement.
{"formula": "Ba5Al5Si", "space_group": "P-6m2", "property": "electric field gradients and quadrupole couplings", "method": {"name": "r²SCAN", "program": "dft", "known_error": "In our tests on 74 crystals, 83 quadrupole couplings of various elements lay typically 10% from the measured ones, and within 25% four times in five, though small ones can be far off."}, "notes": ["The gradients are for atoms at rest. Vzz is the tensor's principal value of largest size. A coupling is the size of eQVzz/h, for the isotope's tabulated quadrupole moment Q (Stone, IAEA, INDC(NDS)-0833, 2021). A site's number counts its element's sites in the structure's order."], "caution": "Some of these results are doubtful; see the notes after them.", "values": {"sites": {"Ba1": {"Vzz_1e21_V_per_m2": -4.48, "asymmetry": 0.0, "isotope": "137Ba", "quadrupole_coupling_size_MHz": 25.6, "highest_NQR_line_MHz": 12.8}, "Ba2": {"Vzz_1e21_V_per_m2": -1.98, "asymmetry": 0.0, "isotope": "137Ba", "quadrupole_coupling_size_MHz": 11.3, "highest_NQR_line_MHz": 5.66}, "Ba3": {"Vzz_1e21_V_per_m2": -4.42, "asymmetry": 0.0, "isotope": "137Ba", "quadrupole_coupling_size_MHz": 25.2, "highest_NQR_line_MHz": 12.6}, "Al1": {"Vzz_1e21_V_per_m2": -0.71, "asymmetry": 0.0, "Vzz_axis": "along c", "isotope": "27Al", "quadrupole_coupling_size_MHz": 2.5, "highest_NQR_line_MHz": 0.751}, "Al2": {"Vzz_1e21_V_per_m2": -1.21, "asymmetry": 0.25, "Vzz_axis": "along c", "isotope": "27Al", "quadrupole_coupling_size_MHz": 4.31, "highest_NQR_line_MHz": 1.28}, "Si": {"Vzz_1e21_V_per_m2": 0.27, "asymmetry": 0.0}}}, "structure": {"cell": {"a": 5.987, "c": 11.119}, "sites": [["Ba", "1a", 0, 0, 0], ["Ba", "2h", "1/3", "2/3", 0.3205], ["Ba", "2i", "2/3", "1/3", 0.1975], ["Al", "2g", 0, 0, 0.3231], ["Al", "3k", 0.8226, 0.1774, 0.5], ["Si", "1c", "1/3", "2/3", 0]], "relaxed_in": "r²SCAN", "starting_structure": "a calculated one from the Open Quantum Materials Database"}, "ground_state": {"method": "r²SCAN", "program": "dft", "energy_above_hull_meV_per_atom": 14, "magnetic_order": "none"}, "notes_on_the_results": {"notes": ["By Löwdin's projections, Al1's p orbital along the axis of Vzz holds 0.80 electrons, and the two across it 0.73 each on average; Al2's p orbital along the axis of Vzz holds 0.77 electrons, and the two across it 0.70 each on average. These counts move charge from anions to cations, so they compare only between sites with like neighbours, and to about 0.03 electron. In our tests an imbalance of under 0.2 electron followed the gradient poorly.", "At Ba1, Ba2, Ba3 and Si, a coarser mesh of k-points may change the gradient by up to a quarter, or by 0.04 × 10²¹ V/m² where it is small."]}, "run_times": {"this_property": ["r²SCAN single point with electric field gradients (11 atoms, 726 k-points): 14 s on 16 vCPUs (AMD EPYC).", "r²SCAN single point with electric field gradients (11 atoms, 405 k-points): 25 s on 4 vCPUs (AMD EPYC).", "r²SCAN single point (11 atoms, 405 k-points): 25 s on 4 vCPUs (AMD EPYC).", "Together these used 7.1 vCPU-minutes."]}}